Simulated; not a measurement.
{"formula": "Sc3PtGaAl2Ge2", "space_group": "Amm2", "property": "orbital make-up of the electronic states", "method": {"name": "r²SCAN, with Löwdin's projections of the states", "program": "our DFT code", "known_error": "In our tests on 61 crystals, our DFT code and VASP agreed within 0.05 eV on a centre and 1 point on a share nine times in ten, but another choice of orbitals often changes a share by 10 to 60% of itself, and typically moves a centre by 0.1 eV, or by 0.3 for an early metal's d and 0.7 for a metal's p."}, "notes": ["Our DFT code projects the states on free atoms' orbitals, made orthogonal by Löwdin's method, and our own script averages over energy, so counts and shares are approximate.", "A shell's centre is the mean energy of the middle 80% of its filled states, over all its element's atoms, and its marks are the means around their 10% and 90% points. Its count includes its share of the bonds, so a formally empty shell has one too.", "Energies are from the Fermi level, and states are counted down to −12 eV, or −17 for Sc 3d, Ga 4s, Ga 4p, Al 3p, Ge 4s and Ge 4p. A shell may have gaps between its marks, so its centre is a mean and needn't be a level. Weight in a distant band can pull a mark far out, and the centre too.", "Densities of states are of both spins, and are converged to about 5%, except beside narrow peaks and in dips. Those at the Fermi level are averaged over about 0.1 eV, so beside a steep edge they take in its tail.", "The rest of the states lies in shells that aren't named, such as most elements' outer s, or in no orbital, as between the atoms. Most metals' empty p shells aren't projected on, so their neighbours' counts and shares take in part of that weight.", "The d shell of Sc is wide enough to take in part of the neighbours' states, so its weight in the filled states and at the Fermi level can be too high.", "These states are calculated without spin–orbit coupling, which would split Pt 5d."], "values": {"filled_shells": {"Sc 3d": {"electrons_per_atom": 1.9, "centre_eV": -2.48, "lower_mark_eV": -6.7, "upper_mark_eV": -0.3}, "Pt 5d": {"electrons_per_atom": 8.9, "centre_eV": -4.83, "lower_mark_eV": -6.2, "upper_mark_eV": -3.3}, "Ga 4s": {"electrons_per_atom": 1.1, "centre_eV": -7.73, "lower_mark_eV": -11.0, "upper_mark_eV": -2.9}, "Ga 4p": {"electrons_per_atom": 2.4, "centre_eV": -4.26, "lower_mark_eV": -9.3, "upper_mark_eV": -1.2}, "Al 3p": {"electrons_per_atom": 2.3, "centre_eV": -4.46, "lower_mark_eV": -9.6, "upper_mark_eV": -1.3}, "Ge 4s": {"electrons_per_atom": 1.3, "centre_eV": -9.63, "lower_mark_eV": -11.2, "upper_mark_eV": -5.1}, "Ge 4p": {"electrons_per_atom": 3.2, "centre_eV": -3.62, "lower_mark_eV": -6.8, "upper_mark_eV": -1.8}}, "states_at_the_fermi_level_per_eV_per_atom": 0.46, "mean_states_per_eV_per_atom_in_ranges_from_the_fermi_level": {"−1.5 to 0 eV": 0.25, "−0.3 to 0 eV": 0.39, "0 to 0.3 eV": 0.44, "0 to 1.5 eV": 0.66}, "shares_at_the_fermi_level_percent": {"Sc 3d": 56, "Al 3p": 12, "Pt 5d": 8, "Ge 4p": 7, "Ga 4p": 7, "Ga 4s": 2, "Ge 4s": 2, "the rest": 7}, "states_at_the_fermi_level_per_eV_per_atom_of_its_element": {"Sc 3d": 0.77, "Pt 5d": 0.31, "Ga 4s": 0.075, "Ga 4p": 0.27, "Al 3p": 0.24, "Ge 4s": 0.032, "Ge 4p": 0.15}}, "structure": {"cell": {"a": 4.058, "b": 11.522, "c": 6.719}, "sites": [["Sc", "2a", 0, 0, 0], ["Sc", "4d", 0, 0.2067, 0.3711], ["Pt", "2a", 0, 0, 0.5879], ["Ga", "2b", 0.5, 0, 0.339], ["Al", "4e", 0.5, 0.1191, 0.701], ["Ge", "4e", 0.5, 0.1688, 0.0781]], "relaxed_in": "r²SCAN", "starting_structure": "a calculated one from the Open Quantum Materials Database"}, "ground_state": {"method": "r²SCAN", "program": "our DFT code", "energy_above_hull_meV_per_atom": 5, "magnetic_order": "none"}, "notes_on_the_results": {"notes": ["Within 1.5 eV of the Fermi level the density of states, per eV and atom and averaged over about 0.1 eV, is highest (0.98) at +0.70 eV. Within 1.5 eV of the Fermi level it is lowest (0.11) at −0.90 eV."]}, "run_times": {"this_property": ["Our DFT code, r²SCAN single point with density of states (9 atoms, 324 k-points, 2,304-point k-mesh for the density of states): 43 s on 16 vCPUs (AMD EPYC)."]}}